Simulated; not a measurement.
{"material": "amorphous SiO₂/largely crystalline HfO₂ with an oxide layer of Ba, at 3.6×10¹⁴ cations/cm²", "family": "thinner and thicker dipole layers between amorphous silica and largely crystalline hafnia", "design": {"dopant": "Ba", "codopant": null, "share": 50, "cations": 4}, "added_cations_1e14_per_cm2": {"Ba": 3.63}, "method": "Learned potentials made this structure. NEP89 quenched the two films, and PET-MAD relaxed them, and then, with every mass set to 25 u, melted the middle of the stack at 5000 K, held it at 3200 K for 4.5 ps, cooled it to 1400 K in 9 ps and then to 100 K, and relaxed it. r²SCAN at 500 eV (PAW, Γ point, dipole correction) then relaxed it for up to 12 steps, towards 0.12 eV/Å. Atoms tagged 0 stayed where the potentials put them, and those tagged 2 moved as one body. The undoped stacks' and crystalline oxides' values were calculated beforehand in the DFT code, with the same PAW files. A threshold shift is the vacuum step of a blank, which is the same stack with a layer of HfO₂, less this stack's. The blank's layer has as many cations as this one. What HSE06 adds to the blank is taken from a blank with eight. No cell was tested for whether bonds still join the silica to the hafnia.", "check_against_measurements": "At this dose the method failed its check. With La, Al and Y, mean shifts from the blank were 0.165 V off, where predicting no shift gives 0.166, though the three came out in the measured order. From the stack with no layer, which wasn't the check's zero, they were 0.05 V off. The measured values were interpolated or scaled from other doses, and the other elements and quantities are unchecked at this one. No measured shift was compared for Ba.", "limits": "There is no silicon channel, gate metal or fixed charge, and the layer was put at the interface by hand. The potentials have no explicit long-range electrostatics. PET-MAD's energies favour large dipoles more than r²SCAN's do, so it probably exaggerates differences between layers. The slab's free faces can set its gap. The melt's height is fixed by an assumed volume for each oxide, which the added thickness mostly repeats.", "note": "This is one small glass. Its step scatters from glass to glass by 0.6 to 1.2 V, depending on the layer, so only the mean of many is a prediction. A state's shares are as the DFT code divides it among the atoms, and another division would give other shares.", "zero_of_the_shifts": "The blank only adds HfO₂ to HfO₂, which should shift nothing, yet its vacuum step lies 0.21 ± 0.05 V from that of the stack with no layer, for an unknown cause. So the zero of these shifts is unsure by about that much, and those from the blank were mostly more negative than the measured ones.", "threshold_shift_of_all_cells_V": {"mean": -0.871, "standard_error": 0.087, "cells": 127, "mean_from_the_stack_with_no_layer": -0.658}, "r2SCAN": {"vacuum_step_hafnia_less_silica_eV": -1.254, "slab_gap_eV": 4.107, "highest_filled_state_shares": {"O": 0.95, "Si": 0.0, "Hf": 0.04, "Ba": 0.01}, "lowest_empty_state_shares": {"O": 0.48, "Si": 0.0, "Hf": 0.52, "Ba": 0.0}, "threshold_shift_V": -0.64, "largest_force_left_eV_per_angstrom": 0.078, "dopants": {"Ba": {"effective_coordination_number": 5.04, "oxygen_bond_angstrom": 2.674, "share_of_its_oxygens_on_Si": 0.52, "share_of_its_oxygens_on_Hf": 0.67}}, "Si_O_Si_bridges": 44, "oxygens_on_one_Si": 8, "O_O_bonds": 0}, "structure_from_the_learned_potentials": {"cell_angstrom": [10.5, 10.5, 28.0], "elements": "O O O Si O Si O Si O O O Si Si O Si O Si O O Si O O O Si Si O O O Si Si O Si O Si O Si O Si O Si O O Si O Si O O O O Si O O O O O O O O O O Si O Si O Si O O O O O Si O O O O O Hf O Hf Hf Hf Hf O O O O Hf O O Hf O O Hf O O Hf O O Hf O O O Hf O O O O Hf O Hf Hf O O O Hf O Hf O Hf O Hf O O Hf O O O O O O O O O O Hf Hf O Hf O Hf O O Hf O O O Ba Ba O O Ba Ba", "tags": "00010110010111000001011011011100011010101001101101001010110000110101000111112111221121212222221222112111212122122211121211122221211211212212211211111111", "positions_angstrom": [[5.747, 2.725, 7.599], [1.735, 3.892, 5.63], [0.318, 4.396, 7.777], [6.446, 2.799, 9.029], [6.294, 5.914, 7.459], [3.524, 8.938, 14.233], [1.948, 4.319, 10.038], [0.259, 4.372, 6.149], [9.318, 0.576, 5.368], [1.535, 6.301, 14.81], [5.131, 6.697, 5.363], [9.785, 9.858, 10.702], [0.801, 5.105, 9.161], [0.756, 4.271, 12.328], [8.843, 1.992, 6.029], [10.344, 5.91, 5.746], [7.461, 5.685, 8.561], [9.013, 8.357, 6.008], [1.593, 8.544, 7.732], [6.857, 10.298, 10.222], [6.5, 4.325, 5.408], [5.797, 9.228, 9.54], [9.866, 9.887, 12.274], [5.953, 2.95, 6.01], [1.613, 8.136, 9.275], [5.141, 3.175, 9.93], [3.918, 0.04, 8.595], [10.477, 6.732, 12.671], [1.53, 6.943, 13.332], [4.317, 8.996, 8.924], [9.634, 3.344, 5.539], [9.035, 6.769, 6.21], [1.346, 0.962, 8.401], [2.226, 4.669, 11.608], [2.408, 6.198, 12.148], [6.416, 5.857, 5.83], [0.414, 8.808, 10.111], [2.049, 9.017, 6.25], [4.721, 1.78, 12.192], [10.226, 0.905, 8.432], [7.174, 6.097, 10.19], [4.352, 7.884, 7.702], [3.193, 3.701, 6.358], [1.443, 6.554, 9.054], [7.067, 5.409, 11.734], [0.735, 9.336, 5.392], [3.096, 8.465, 9.888], [3.418, 0.08, 14.538], [9.304, 1.963, 7.598], [4.927, 3.186, 11.524], [8.743, 6.346, 7.783], [9.842, 10.011, 7.705], [4.849, 8.949, 13.331], [4.4, 3.028, 5.445], [8.269, 9.441, 10.18], [3.531, 5.275, 6.839], [10.065, 5.324, 10.213], [3.596, 3.985, 12.036], [7.236, 1.981, 5.694], [2.794, 10.474, 6.357], [9.833, 9.723, 6.105], [7.792, 6.409, 5.255], [10.091, 5.349, 11.828], [6.261, 4.001, 11.986], [3.943, 6.858, 6.465], [9.937, 0.846, 10.012], [7.516, 4.09, 8.878], [0.268, 3.864, 17.395], [2.828, 7.73, 5.652], [3.059, 2.506, 7.48], [2.815, 0.906, 7.71], [6.966, 1.302, 9.493], [4.915, 10.394, 16.969], [7.108, 10.485, 14.424], [5.984, 5.559, 18.06], [7.128, 1.736, 17.823], [0.402, 5.626, 22.315], [2.152, 3.514, 19.126], [1.189, 2.017, 17.908], [9.567, 8.698, 17.218], [2.153, 8.29, 21.21], [7.401, 5.627, 22.315], [8.602, 4.96, 12.268], [9.146, 1.976, 15.056], [7.403, 6.879, 20.731], [2.632, 8.555, 18.366], [9.152, 8.29, 21.213], [5.599, 3.302, 19.186], [7.4, 4.155, 20.927], [5.649, 3.039, 21.217], [0.401, 9.405, 20.927], [9.15, 4.479, 22.742], [7.403, 0.374, 22.321], [7.4, 1.628, 20.739], [5.716, 8.446, 19.067], [0.402, 0.373, 22.321], [5.656, 9.727, 22.742], [2.152, 4.477, 22.744], [2.08, 7.393, 16.696], [1.82, 1.874, 16.048], [7.404, 9.408, 20.924], [0.307, 6.826, 17.701], [7.321, 3.796, 18.238], [2.946, 0.975, 18.192], [5.646, 1.671, 22.693], [2.136, 8.469, 13.418], [2.15, 6.919, 22.682], [0.13, 5.21, 18.774], [5.651, 6.922, 22.684], [3.9, 5.626, 22.313], [8.498, 0.76, 18.818], [3.898, 4.153, 20.924], [9.15, 9.725, 22.745], [9.153, 1.669, 22.693], [7.456, 1.413, 15.783], [8.895, 8.55, 19.11], [4.07, 9.803, 18.6], [2.149, 1.667, 22.695], [5.424, 0.413, 13.438], [5.649, 4.481, 22.739], [3.842, 1.428, 16.24], [8.659, 5.425, 18.734], [4.13, 3.353, 16.877], [2.149, 3.036, 21.22], [0.401, 6.878, 20.729], [3.902, 6.879, 20.729], [2.154, 9.724, 22.74], [9.029, 2.776, 19.131], [9.154, 6.92, 22.687], [8.33, 10.293, 16.945], [10.381, 0.542, 18.184], [0.401, 1.626, 20.738], [2.996, 5.842, 17.578], [5.471, 1.891, 14.995], [9.15, 3.038, 21.218], [3.959, 4.396, 18.512], [3.898, 1.627, 20.737], [5.654, 8.29, 21.21], [8.066, 7.467, 16.763], [3.904, 0.374, 22.32], [3.906, 9.406, 20.926], [7.398, 3.796, 16.261], [7.203, 7.09, 18.527], [0.402, 4.153, 20.927], [0.65, 8.832, 16.035], [6.514, 6.37, 12.862], [0.532, 0.363, 14.305], [9.784, 4.376, 15.132], [6.551, 10.448, 11.78], [3.638, 8.007, 15.54], [5.378, 5.093, 15.156], [7.826, 8.478, 13.107]]}, "structure_after_r2SCAN": {"cell_angstrom": [10.5, 10.5, 28.0], "elements": "O O O Si O Si O Si O O O Si Si O Si O Si O O Si O O O Si Si O O O Si Si O Si O Si O Si O Si O Si O O Si O Si O O O O Si O O O O O O O O O O Si O Si O Si O O O O O Si O O O O O Hf O Hf Hf Hf Hf O O O O Hf O O Hf O O Hf O O Hf O O Hf O O O Hf O O O O Hf O Hf Hf O O O Hf O Hf O Hf O Hf O O Hf O O O O O O O O O O Hf Hf O Hf O Hf O O Hf O O O Ba Ba O O Ba Ba", "tags": "00010110010111000001011011011100011010101001101101001010110000110101000111112111221121212222221222112111212122122211121211122221211211212212211211111111", "positions_angstrom": [[5.747, 2.725, 7.599], [1.735, 3.892, 5.63], [0.318, 4.396, 7.777], [6.415, 2.846, 9.034], [6.294, 5.914, 7.459], [3.344, 9.138, 14.121], [1.891, 4.31, 10.046], [0.259, 4.372, 6.149], [9.318, 0.576, 5.368], [1.409, 6.505, 14.702], [5.131, 6.697, 5.363], [9.697, 9.804, 10.647], [0.78, 5.118, 9.147], [0.662, 4.342, 12.305], [8.843, 1.992, 6.029], [10.344, 5.91, 5.746], [7.461, 5.685, 8.561], [9.013, 8.357, 6.008], [1.593, 8.544, 7.732], [6.812, 10.294, 10.176], [6.5, 4.325, 5.408], [5.778, 9.215, 9.491], [9.683, 9.785, 12.222], [5.953, 2.95, 6.01], [1.595, 8.134, 9.273], [5.113, 3.403, 9.852], [3.918, 0.04, 8.595], [10.39, 6.818, 12.549], [1.425, 7.088, 13.204], [4.296, 8.991, 8.917], [9.634, 3.344, 5.539], [9.035, 6.769, 6.21], [1.346, 0.962, 8.401], [2.145, 4.718, 11.602], [2.331, 6.262, 12.09], [6.416, 5.857, 5.83], [0.372, 8.776, 10.096], [2.049, 9.017, 6.25], [4.64, 1.807, 11.878], [10.226, 0.905, 8.432], [7.124, 6.142, 10.136], [4.352, 7.884, 7.702], [3.193, 3.701, 6.358], [1.457, 6.548, 9.048], [6.995, 5.516, 11.678], [0.735, 9.336, 5.392], [3.073, 8.474, 9.886], [3.203, 0.29, 14.304], [9.304, 1.963, 7.598], [4.849, 3.297, 11.432], [8.743, 6.346, 7.783], [9.842, 10.011, 7.705], [4.726, 9.069, 13.312], [4.4, 3.028, 5.445], [8.222, 9.474, 10.015], [3.531, 5.275, 6.839], [10.01, 5.353, 10.149], [3.517, 4.037, 12.061], [7.236, 1.981, 5.694], [2.794, 10.474, 6.357], [9.833, 9.723, 6.105], [7.792, 6.409, 5.255], [10.004, 5.419, 11.755], [6.145, 4.123, 12.002], [3.943, 6.858, 6.465], [9.952, 0.818, 10.019], [7.516, 4.09, 8.878], [0.111, 4.125, 17.195], [2.828, 7.73, 5.652], [3.059, 2.506, 7.48], [2.815, 0.906, 7.71], [6.878, 1.351, 9.531], [4.721, 10.713, 16.671], [6.965, 10.804, 14.212], [5.779, 5.873, 17.617], [6.842, 2.095, 17.515], [0.227, 5.89, 21.923], [2.065, 3.563, 18.777], [0.91, 2.219, 17.61], [9.401, 9.159, 16.922], [1.978, 8.554, 20.818], [7.226, 5.891, 21.923], [8.517, 5.034, 12.2], [9.035, 2.235, 14.838], [7.227, 7.143, 20.339], [2.366, 8.802, 18.218], [8.976, 8.554, 20.821], [5.37, 3.656, 18.813], [7.224, 4.419, 20.535], [5.473, 3.303, 20.825], [0.225, 9.669, 20.535], [8.974, 4.743, 22.35], [7.227, 0.638, 21.929], [7.224, 1.892, 20.347], [5.533, 8.724, 18.688], [0.226, 0.637, 21.929], [5.481, 9.991, 22.35], [1.976, 4.741, 22.352], [1.773, 7.711, 16.53], [1.579, 2.159, 15.753], [7.229, 9.672, 20.532], [-0.092, 7.211, 17.254], [7.121, 4.154, 17.884], [2.666, 1.15, 17.833], [5.471, 1.935, 22.301], [2.03, 8.608, 13.228], [1.974, 7.183, 22.29], [0.094, 5.634, 18.407], [5.476, 7.186, 22.293], [3.725, 5.89, 21.921], [8.193, 1.083, 18.494], [3.722, 4.417, 20.533], [8.974, 9.989, 22.353], [8.978, 1.933, 22.301], [7.278, 1.773, 15.503], [8.687, 8.777, 18.747], [3.864, 10.051, 18.276], [1.973, 1.931, 22.304], [5.284, 0.531, 13.247], [5.473, 4.745, 22.347], [3.601, 1.71, 15.952], [8.485, 5.733, 18.307], [3.818, 3.714, 16.531], [1.974, 3.3, 20.828], [0.226, 7.142, 20.338], [3.726, 7.143, 20.337], [1.978, 9.988, 22.348], [8.824, 3.016, 18.744], [8.978, 7.184, 22.295], [8.015, 10.641, 16.657], [10.103, 0.682, 17.857], [0.226, 1.89, 20.346], [2.193, 6.066, 17.76], [5.23, 2.178, 14.686], [8.974, 3.302, 20.826], [3.691, 4.677, 18.204], [3.723, 1.892, 20.346], [5.479, 8.554, 20.818], [7.868, 7.927, 16.331], [3.728, 0.638, 21.928], [3.73, 9.67, 20.534], [7.228, 4.052, 15.903], [7.063, 7.385, 18.08], [0.226, 4.417, 20.536], [0.533, 9.212, 15.759], [6.447, 6.524, 12.756], [0.428, 0.733, 13.886], [9.656, 4.646, 14.97], [6.498, 10.396, 11.727], [3.407, 8.293, 15.487], [5.188, 5.095, 14.684], [7.728, 8.567, 13.429]]}, "run_times": ["melt and quench of 2 cells with the learned potential PET-MAD, 64 runs (152 atoms): 2,449 to 5,325 s each on 4 vCPUs (AMD EPYC, Intel Xeon).", "r²SCAN relaxation, 127 runs (152 atoms): 85 to 1,193 s each on 16 vCPUs (AMD EPYC, Intel Xeon).", "HSE06 single point, 4 runs (152 atoms): 328 to 542 s each on 16 vCPUs (AMD EPYC)."]}